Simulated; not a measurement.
{"formula": "Ba2RhBiN", "space_group": "P4/mmm", "property": "relaxed structure and formation energy", "method": {"name": "r²SCAN+rVV10", "program": "dft"}, "notes": ["A learned potential took the relaxation's first steps, and DFT finished it. No distortion of lower symmetry was looked for, except any that an order of spins or orbitals brings, so the crystal may be unstable against one.", "The values with spin–orbit coupling rest on a further run, with no atom moved. All the others leave it out.", "The hull is built from a list of measured and predicted phases of these elements, in the same method. Most of those were relaxed by a learned potential and then loosely by DFT, which in a few left the potential's cell as it was.", "In our tests the cohesive energies of 22 transition metals missed by 0.4 eV per atom on average, and a compound carries its elements' errors in proportion.", "Without spin–orbit coupling, which lowers free atoms of Tl, Pb, Bi and Po, the cohesive energy is too high.", "The states at the Fermi level are averaged over about 0.1 eV.", "The formation energy is relative to bcc Ba, fcc Rh, rhombohedral Bi and N₂ molecules.", "Our list of phases has no other structure of this formula, so none was compared."], "structure": {"cell": {"a": 6.082, "c": 3.732}, "sites": [["Ba", "2e", 0, 0.5, 0.5], ["Rh", "1a", 0, 0, 0], ["Bi", "1c", 0.5, 0.5, 0], ["N", "1b", 0, 0, 0.5]], "relaxed_in": "r²SCAN+rVV10", "before_relaxation": {"source": "a calculated one from the Alexandria database", "space_group": "P4/mmm", "cell": {"a": 6.178, "c": 3.788}, "sites": [["Ba", "2e", 0, 0.5, 0.5], ["Rh", "1a", 0, 0, 0], ["Bi", "1c", 0.5, 0.5, 0], ["N", "1b", 0, 0, 0.5]]}}, "values": {"formation_energy_eV_per_atom": -0.76, "energy_above_hull_meV_per_atom": 77, "cohesive_energy_eV_per_atom": 4.28, "band_gap_eV": 0.0, "states_at_fermi_level_per_eV_per_atom": 0.39, "unenhanced_sommerfeld_coefficient_mJ_per_K2_per_mol_of_atoms": 0.92, "density_g_per_cm3": 7.22, "volume_Å3_per_atom": 27.61, "magnetic_order": "none", "formation_energy_with_spin_orbit_eV_per_atom": -0.77, "band_gap_with_spin_orbit_eV": 0.0, "states_at_fermi_level_with_spin_orbit_per_eV_per_atom": 0.36, "dimensions_of_bonding": 3, "is_polar": false, "nearest_neighbours_Å": {"Rh–N": 1.87, "Ba–N": 3.04, "Ba–Bi": 3.57}, "neighbours": {"Ba": "2 N at 3.04 Å (180° apart), 4 Rh at 3.57 Å and 4 Bi at 3.57 Å", "Rh": "2 N at 1.87 Å (180° apart) and 8 Ba at 3.57 Å", "Bi": "8 Ba at 3.57 Å", "N": "2 Rh at 1.87 Å (180° apart) and 4 Ba at 3.04 Å [NRh₂Ba₄ octahedron, uneven bonds]"}, "shortest_distances_of_other_pairs_Å": {"Ba–Ba": 3.73, "Rh–Rh": 3.73, "Bi–Bi": 3.73}, "lowest_mixture_of_other_formulas": [{"formula": "Ba5Bi4", "space_group": "Cmce", "share_of_atoms": 0.45, "formation_energy_eV_per_atom": -1.187, "structure_is_by_analogy": true}, {"formula": "BaRhN", "space_group": "P4/mmm", "share_of_atoms": 0.3, "formation_energy_eV_per_atom": -0.634, "structure_is_from": "our own calculations"}, {"formula": "BaN2", "space_group": "C2/c", "share_of_atoms": 0.15, "formation_energy_eV_per_atom": -0.758, "structure_is_from": "the Materials Project"}, {"formula": "Rh", "share_of_atoms": 0.1}], "energy_above_that_mixture_meV_per_atom": 77}, "notes_on_the_results": {"notes": ["No lower state came from starting with parallel or opposed spins. The first, coarse run had moments, which died in the relaxation."], "on_the_method": {"known_error": "On compounds with a large volume per atom in our tests, it missed measured formation enthalpies by 0.06 eV per atom and volumes by 1.7% on average. Its competing phases and elements may have used any of our builds. Put on one zero, their energies agreed within 0.13 meV per atom in nine of ten, but about one magnetic run in fifty ended in another state."}}, "run_times": {"relaxation_and_ground_state": ["The learned potential PET-MAD, first guess at the structure, which DFT may not use (5 atoms): 9 s on 4 vCPUs (Intel Xeon).", "r²SCAN+rVV10 single point, 11 runs: from 6 s (5 atoms, 216 k-points, light settings) to 18 s (10 atoms, 112 k-points, spin-polarised, light settings) on 4 vCPUs (AMD EPYC), summing to 2.2 min.", "r²SCAN+rVV10 relaxation, 3 runs (5 atoms): from 8 s (252 k-points, spin-polarised, 5 steps) to 10 s (576 k-points, 3 steps) on 16 vCPUs (AMD EPYC), summing to 28 s.", "r²SCAN+rVV10 single point with band energies (5 atoms, 350 k-points, bands at 168 k-points): 14 s on 4 vCPUs (AMD EPYC).", "r²SCAN+rVV10 single point with density of states (5 atoms, 128 k-points, 1,024-point k-mesh for the density of states): 11 s on 4 vCPUs (AMD EPYC).", "r²SCAN+rVV10+SOC single point with density of states (5 atoms, 128 k-points, 1,024-point k-mesh for the density of states): 12 s on 16 vCPUs (AMD EPYC).", "Together these used 22 vCPU-minutes."]}}